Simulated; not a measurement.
{"subject": "Segregation of O as an interstitial to the Σ3 (112)[1-10] symmetric tilt boundary of TiN (rock salt)", "series": ["Guests as interstitials at the Σ3 (112)[1-10] symmetric tilt boundary of TiN (rock salt), in which the guest changes", "O as an interstitial at the grain boundaries of TiN (rock salt), in which the boundary changes"], "method": "Plane-wave PAW r²SCAN, at a cutoff of 540 eV, with no spin–orbit coupling, zero-point energy or entropy. The periodic cell has 240 sites and one guest for every 0.88 nm² of the boundary, 9.5 Å from its images. Its size is fixed, and its second boundary, whose atoms are held, is 13.4 Å away. The learned potential PET-MAD proposed forms at the boundary from 62 starts. r²SCAN relaxed 2 of those forms, mostly the likeliest to be lowest. The perfect crystal, in a cell of 128 sites, was searched likewise. Throughout, the perfect crystal included, the guest is an added atom. It may prefer another sort of site, which isn't compared here. A guest beside a vacancy wasn't tried, and a large one may lie lower there. Relaxations ran to 0.015 eV/Å, looser than the program's default, on 4 k-points with a Gaussian smearing of 0.25 eV. Each energy is a single point on 24 k-points, at a smearing of 0.15 eV, with a search for lower electronic states, extrapolated to no smearing. In those the program solves a few k-points and interpolates to the rest, which isn't its default, and the search's trials take a coarser mesh. The other cells' meshes are about as dense. The other methods are such single points on r²SCAN's lowest structures, scaled to their own volume of TiN: PBEsol (510 eV, lengths × 0.9931) and RPBE (510 eV, lengths × 1.01). Neighbours are an element's atoms up to 1.25 times as far as its nearest. A segregation energy is a form's energy less that of the guest's lowest form in the perfect crystal, so a negative one means that the boundary binds it. Whether the guest would dissolve or precipitate isn't tested.", "known_errors": "In our tests on 6 cases in conducting compounds, twice the area moved the lowest segregation energy by 0.03 eV on average (3% of the mean size, and at most 0.05 eV), and the change in the work of separation by 0.02 eV on average (2% of the mean size, and at most 0.03 eV). Harder searches on other potentials found a form over 0.05 eV lower, in the bulk or at the boundary, in 1 of 20 random cases, and on the faces in 1 of 20. The wider cells were of NiAl, RuAl and TiN, the searches were in those, ZrN and TaN, and neither had a silicide or an antisite. An added guest in a conducting compound has many forms. ", "lab_check": "Too few measurements could be compared to pass or fail our segregation energies in conducting compounds. Against the only one, a loosely measured free energy in NiAl, r²SCAN bound the guest too strongly, by 438% of the measured size.", "clean_boundary": {"method": "r²SCAN", "crystal": "rock salt", "sigma": 3, "disorientation_deg": 60.0, "energy_J_m2": 2.389, "excess_volume_A": 0.42, "work_of_separation_J_m2": 3.28, "roomiest_hole_radius_A": 1.92, "roomiest_hole_radius_in_the_bulk_A": 1.83, "repeat_in_coincidence_cells": 1, "found_by": "A search of 555 trials on interatomic potentials, ranked by the learned PET-MAD, varied the grains' slide, the boundary's number of atoms and its repeat, at the crystal's composition. r²SCAN relaxed the lowest candidates, and this is the lowest of those that ended soundly, or the simplest that ties with it."}, "in_the_perfect_crystal": [{"form": "interstitial", "r²SCAN": {"nearest_site_of_the_clean_cell_A": 1.83, "guest_to_neighbours_A": {"Ti": [1.89, 1.89, 1.89, 1.89], "N": [2.14, 2.14, 2.14, 2.14]}, "guest_Voronoi_volume_A3": 6.9, "largest_move_of_the_host_A": 0.31, "guest_Bader_charge_e": -1.13}}, {"form": "interstitial", "r²SCAN": {"nearest_site_of_the_clean_cell_A": 0.78, "guest_to_neighbours_A": {"N": [1.38]}, "guest_Voronoi_volume_A3": 8.1, "largest_move_of_the_host_A": 0.6, "guest_Bader_charge_e": -0.94, "above_the_lowest_eV": 0.82}}], "at_the_boundary": [{"form": "interstitial, on the plane", "such_places_per_nm2": 4.56, "r²SCAN": {"nearest_site_of_the_clean_cell_A": 1.89, "guest_to_neighbours_A": {"Ti": [1.94, 1.94, 1.97, 1.97], "N": [2.55, 2.55, 2.55, 2.55, 2.57, 2.57, 2.83, 2.83]}, "guest_Voronoi_volume_A3": 9.1, "largest_move_of_the_host_A": 0.14, "guest_Bader_charge_e": -1.26, "segregation_energy_eV": -5.61}}, {"form": "on a site of N, whose atom it has pushed into a hole, 1.9 Å from the plane", "such_places_per_nm2": 9.12, "r²SCAN": {"site_without_the_guest": {"neighbours": "6 Ti at a mean 2.14 Å", "Voronoi_volume_A3": 9.8}, "guest_to_neighbours_A": {"Ti": [2.05, 2.1, 2.12, 2.21, 2.21], "N": [2.56, 2.83, 2.87, 2.9, 2.92, 2.95, 2.96, 2.97, 3.02, 3.09, 3.1]}, "guest_Voronoi_volume_A3": 10.5, "largest_move_of_the_host_but_for_the_pushed_atom_A": 0.2, "guest_Bader_charge_e": -1.4, "segregation_energy_eV": -4.25}}], "lowest_form": {"segregation_energy_eV": {"r²SCAN": -5.61, "PBEsol": -5.42, "RPBE": -5.16}, "agreement": "The methods agree on the sign. In r²SCAN, PBEsol and RPBE the boundary binds the guest. They span 0.45 eV, or 8% of the largest."}, "cohesion": {"method": "The cell is parted at a weak cut, though not the weakest, by 13 Å of vacuum, with a dipole correction, and relaxed. The change in the work of separation is the guest's energy on the faces less that in its lowest form at the boundary (Rice and Wang's measure), so a positive one strengthens it and a negative one embrittles it. This is ideal brittle parting, with no plasticity, and it matters only as far as the guest gathers there. r²SCAN relaxed 2 of the potential's forms on the faces.", "lab_check": "Too few measurements could be compared to pass or fail our changes to cohesion in conducting compounds. r²SCAN had the right sign for 0 of 2 guests that mechanical tests find to strengthen NiAl's boundaries, or for 2 of 2 with the guest left where the cut finds it. No other compound was checked.", "with_the_guest_in_its_lowest_form_on_or_just_under_either_face": {"form": "added, 0.8 Å beneath the outermost plane of a face that ends in N, though open to the vacuum", "r²SCAN": {"guest_to_neighbours_A": {"Ti": [1.93, 1.93, 1.99]}, "largest_move_of_the_host_A": 0.15, "guest_Bader_charge_e": -1.23, "change_in_work_function_eV": 0.06, "segregation_energy_eV": -7.54}, "change_in_work_of_separation_eV_per_guest": {"r²SCAN": -1.94, "PBEsol": -2.0, "RPBE": -1.96}, "at_this_coverage": {"r²SCAN": {"J_m2": -0.35, "percent_of_the_clean_work": -10.8}}, "agreement": "The methods agree on the sign. In r²SCAN, PBEsol and RPBE it lowers the work of this parting, which may not be the easiest. They span 0.06 eV, or 3% of the largest."}, "with_the_guest_left_where_that_cut_finds_it": {"form": "added, 1.2 Å beyond the outermost plane of a face that ends in N", "r²SCAN": {"guest_to_neighbours_A": {"Ti": [1.63]}, "largest_move_of_the_host_A": 0.61, "guest_Bader_charge_e": -0.92, "change_in_work_function_eV": 1.05, "segregation_energy_eV": -4.45}, "change_in_work_of_separation_eV_per_guest": {"r²SCAN": 1.16, "PBEsol": 1.11, "RPBE": 0.6}, "at_this_coverage": {"r²SCAN": {"J_m2": 0.21, "percent_of_the_clean_work": 6.5}}, "agreement": "The methods agree on the sign. In r²SCAN, PBEsol and RPBE it raises the work of this parting, which isn't the easiest. They span 0.56 eV, or 48% of the largest."}}, "structure": {"about": "The lowest form at the boundary, relaxed in r²SCAN, in Å, from the guest outwards. The boundary is normal to z.", "cell": [[5.985, 7.33, 0.0], [-5.985, 7.33, 0.0], [0.0, 0.0, 26.757]], "atoms": "O 0.00 0.00 0.00; Ti 0.00 1.45 1.28; Ti 0.00 1.45 -1.28; Ti 1.48 -1.30 0.00; Ti -1.48 -1.30 0.00; N 1.52 0.21 -2.04; N 1.52 0.21 2.04; N -1.52 0.21 2.04; N -1.52 0.21 -2.04; N 0.00 -2.25 -1.24; N 0.00 -2.25 1.24; N 1.49 2.40 0.00; N -1.50 2.40 0.00; Ti 0.00 -0.99 -2.85; Ti 0.00 -0.99 2.85; Ti -2.98 1.42 1.27; Ti 2.98 1.42 -1.27; Ti -2.98 1.42 -1.27; Ti 2.98 1.42 1.27; N -2.98 -2.20 -1.22; N 2.98 -2.20 -1.22; N -2.98 -2.20 1.22; N 2.98 -2.21 1.22; N 0.00 2.70 2.85; N 0.00 2.70 -2.85; Ti 1.50 -3.47 -1.86; Ti -1.50 -3.47 -1.86; Ti 1.50 -3.48 1.86; Ti -1.50 -3.48 1.86; Ti 3.00 -1.00 -2.82; Ti 3.00 -1.00 2.82; Ti -3.00 -1.00 -2.82; Ti -3.01 -1.00 2.82; Ti 1.50 1.46 -3.74; Ti 1.50 1.46 3.74; Ti -1.50 1.46 3.74; Ti -1.50 1.46 -3.74; N 1.50 -2.24 -3.68; N -1.50 -2.24 -3.68; N 1.50 -2.24 3.68; N -1.50 -2.24 3.68; Ti 1.50 3.88 1.87; Ti 1.50 3.89 -1.86; Ti -1.50 3.88 1.87; Ti -1.50 3.89 -1.87; N 0.00 0.23 -4.58; N 0.00 0.23 4.58; Ti 4.48 -1.21 0.00; Ti -4.48 -1.21 0.00; N 4.48 0.18 -1.92; N 4.48 0.17 1.92; N -4.48 0.17 1.92; N -4.48 0.18 -1.92; N 2.99 2.68 2.82; N 2.99 2.69 -2.82; N -2.99 2.69 -2.82; N -2.99 2.68 2.82; N 1.50 -4.93 0.00; N -1.50 -4.93 0.00; N 0.00 5.12 1.21; N 0.00 5.12 -1.21; N 0.00 -4.65 -2.82; N 0.00 -4.65 2.82; N 2.99 0.23 -4.57; N -2.99 0.23 -4.57; N 2.99 0.23 4.57; N -2.99 0.23 4.57; Ti 0.00 -3.46 -4.51; Ti 0.00 -3.46 4.52; Ti 1.49 -0.99 -5.44; Ti -1.50 -0.99 -5.44; Ti 1.49 -0.99 5.44; Ti -1.50 -0.99 5.44; Ti 0.00 3.89 -4.52; Ti 0.00 3.89 4.52; Ti 4.49 1.45 3.71; Ti 4.49 1.45 -3.71; Ti -4.49 1.45 3.71; Ti -4.49 1.45 -3.71; Ti 0.00 -5.92 -1.25; Ti 0.00 -5.92 1.26; N 1.50 2.69 -5.43; N 1.50 2.69 5.43; N -1.50 2.69 -5.43; N -1.50 2.69 5.44; Ti 2.99 -3.45 -4.51; Ti -2.99 -3.45 -4.51; Ti -2.99 -3.45 4.52; Ti 2.99 -3.45 4.52; Ti 0.00 1.44 -6.28; Ti 0.00 1.44 6.28; N 1.50 5.10 3.67; N -1.50 5.10 3.67; N -1.50 5.10 -3.67; N 1.50 5.10 -3.67; N 0.00 -2.22 -6.26; N 0.00 -2.22 6.26; Ti 0.00 6.34 2.79; Ti 0.00 6.34 -2.79; Ti 3.00 1.45 -6.28; Ti 3.00 1.44 6.28; Ti -3.00 1.45 -6.28; Ti -3.00 1.45 6.28; Ti 4.49 -0.99 -5.43; Ti 4.49 -0.99 5.43; Ti -4.49 -0.99 -5.43; Ti -4.49 -0.99 5.43; N 2.99 -2.22 -6.26; N -2.99 -2.22 -6.26; N 2.99 -2.22 6.26; N -2.99 -2.22 6.26; N 1.50 -4.65 -5.42; N -1.50 -4.65 -5.42; N 1.50 -4.65 5.42; N -1.50 -4.65 5.42; N -1.50 0.25 -7.16; N 1.50 0.25 -7.16; N 1.50 0.25 7.16; N -1.50 0.25 7.16; Ti 0.00 -0.98 -7.98; Ti 0.00 -0.98 7.98; Ti -1.49 -3.41 -7.13; Ti 1.50 -3.41 -7.13; Ti -1.49 -3.41 7.14; Ti 1.50 -3.41 7.14; N 0.00 5.12 -6.27; N 0.00 5.12 6.27; Ti -1.49 3.91 -7.14; Ti -1.49 3.91 7.14; Ti 1.50 3.91 -7.14; Ti 1.50 3.91 7.14; N 0.00 2.68 -7.99; N 0.00 2.68 7.99; N 0.00 -7.11 -4.56; N 0.00 -7.11 4.56; N -4.49 0.24 -7.15; N 4.49 0.24 -7.15; N -4.49 0.24 7.15; N 4.49 0.24 7.15; Ti -2.99 -0.98 -7.98; Ti 2.99 -0.98 -7.98; Ti -2.99 -0.98 7.98; Ti 2.99 -0.98 7.98; Ti 0.00 -5.89 -6.28; Ti 0.00 -5.89 6.28; N -2.99 2.68 -7.99; N 2.99 2.68 -7.99; N -2.99 2.68 7.99; N 2.99 2.68 7.99; Ti 1.50 1.48 -8.90; Ti -1.50 1.48 -8.90; Ti -1.50 1.48 8.90; Ti 1.50 1.48 8.90; N -1.50 -2.20 -8.84; N 1.50 -2.20 -8.84; N -1.50 -2.20 8.84; N 1.50 -2.20 8.84; N 0.00 -4.65 -7.99; N 0.00 -4.65 7.99; N 0.00 0.26 -9.74; N 0.00 0.26 9.74; Ti -4.49 1.48 -8.90; Ti 4.49 1.48 -8.90; Ti -4.49 1.48 8.90; Ti 4.49 1.48 8.90; N 2.99 0.26 -9.74; N -2.99 0.26 -9.74; N 2.99 0.26 9.74; N -2.99 0.26 9.74; Ti 0.00 6.35 -7.98; Ti 0.00 6.35 7.98; Ti 0.00 -3.42 -9.69; Ti 0.00 -3.42 9.69; N -1.50 5.13 -8.84; N 1.50 5.13 -8.84; N -1.50 5.13 8.84; N 1.50 5.13 8.84; Ti 0.00 3.91 -9.69; Ti 0.00 3.91 9.69; Ti -2.99 -3.42 -9.69; Ti 2.99 -3.42 -9.69; Ti -2.99 -3.42 9.69; Ti 2.99 -3.42 9.69; Ti -1.50 -0.98 -10.60; Ti 1.50 -0.98 -10.60; Ti -1.49 -0.98 10.60; Ti 1.50 -0.98 10.60; N -1.50 2.67 -10.59; N 1.50 2.67 -10.59; N -1.50 2.67 10.59; N 1.50 2.67 10.59; Ti -4.49 -0.98 -10.60; Ti 4.49 -0.98 -10.60; Ti -4.49 -0.98 10.60; Ti 4.49 -0.98 10.60; Ti 0.00 1.48 -11.56; Ti 0.00 1.48 11.56; N -1.50 -4.66 -10.59; N 1.50 -4.66 -10.59; N -1.50 -4.66 10.59; N 1.50 -4.66 10.59; N 0.00 -2.15 -11.47; N 0.00 -2.15 11.48; Ti -2.99 1.48 -11.56; N 0.00 -7.07 -9.74; Ti 2.99 1.48 -11.56; Ti -2.99 1.48 11.56; N 0.00 -7.07 9.74; Ti 2.99 1.48 11.56; N -2.99 -2.15 -11.47; N 2.99 -2.15 -11.47; N -2.99 -2.15 11.48; N 2.99 -2.15 11.48; N 1.50 0.24 -12.18; N -1.50 0.24 -12.18; N 1.50 0.24 12.18; N -1.50 0.24 12.18; N 0.00 5.18 -11.47; N 0.00 5.18 11.48; Ti 1.50 -3.39 -12.13; Ti -1.50 -3.39 -12.13; Ti 1.50 -3.39 12.13; Ti -1.50 -3.39 12.13; Ti -1.50 3.94 -12.13; Ti 1.50 3.94 -12.13; Ti -1.50 3.94 12.13; Ti 1.50 3.94 12.13; Ti 0.00 -5.85 -11.56; Ti 0.00 -5.85 11.56; N 4.49 0.24 -12.18; N -4.49 0.24 -12.18; N 4.49 0.24 12.18; N -4.49 0.24 12.18; Ti 0.00 -0.78 -13.38; N 0.00 2.93 -13.38; Ti -2.99 -0.78 -13.38; Ti 2.99 -0.78 -13.38; N -2.99 2.93 -13.38; N 2.99 2.93 -13.38; N 0.00 -4.40 -13.38; Ti 0.00 6.55 -13.38"}, "run_times": ["relaxations with the learned potential PET-MAD, which propose the guest's sites, 4 runs (128 to 240 atoms): 122 to 365 s each on 16 vCPUs (AMD EPYC, Intel Xeon).", "r²SCAN relaxation, 4 runs (128 to 129 atoms): 118 to 305 s each on 8 vCPUs (AMD EPYC, Intel Xeon).", "r²SCAN single point, with a search for lower electronic states, in the DFT code (128 atoms): 39 s on one H200.", "r²SCAN single point, with a search for lower electronic states, in the DFT code, 2 runs (129 atoms): 374 to 945 s each on 16 vCPUs (Intel Xeon).", "PBEsol stresses of the perfect crystal, for its lattice, in the DFT code (2 atoms): 5 s on 16 vCPUs (AMD EPYC).", "PBEsol single point, with a search for lower electronic states, in the DFT code (129 atoms): 236 s on 16 vCPUs (Intel Xeon).", "PBEsol single point, with a search for lower electronic states, in the DFT code (128 atoms): 24 s on one H200.", "RPBE stresses of the perfect crystal, for its lattice, in the DFT code (2 atoms): 5 s on 16 vCPUs (AMD EPYC).", "RPBE single point, with a search for lower electronic states, in the DFT code, 2 runs (129 to 240 atoms): 738 to 1,575 s each on 16 vCPUs (AMD EPYC 9755, Intel Xeon).", "RPBE single point, with a search for lower electronic states, in the DFT code (128 atoms): 25 s on one H200.", "r²SCAN relaxation, 5 runs (240 to 241 atoms): 267 to 502 s each on 16 vCPUs (AMD EPYC, Intel Xeon 6975P-C).", "r²SCAN single point, with a search for lower electronic states, in the DFT code (240 atoms): 934 s on 32 vCPUs (AMD EPYC).", "r²SCAN single point, with a search for lower electronic states, in the DFT code, 5 runs (240 to 241 atoms): 57 to 121 s each on one H100.", "PBEsol single point, with a search for lower electronic states, in the DFT code, 5 runs (240 to 241 atoms): 37 to 71 s each on one H100.", "PBEsol single point, with a search for lower electronic states, in the DFT code, in which at least one calculation stopped for want of memory: 157 s on 16 vCPUs (Intel Xeon).", "RPBE single point, with a search for lower electronic states, in the DFT code, 4 runs (240 to 241 atoms): 41 to 65 s each on one H100.", "r²SCAN relaxation, 4 runs (240 to 241 atoms): 19 to 28 s each on one H100."]}